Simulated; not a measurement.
{"material": "amorphous SiO₂/largely crystalline HfO₂ with an oxide layer of 50% In and 50% Ti", "family": "dipole layers between amorphous silica and largely crystalline hafnia", "design": {"dopant": "In", "codopant": "Ti", "share": 50}, "added_cations_1e14_per_cm2": {"In": 3.63, "Ti": 3.63}, "method": "Learned potentials made this structure. NEP89 quenched the two films, and PET-MAD relaxed them, and then, with every mass set to 25 u, melted the middle of the stack at 5000 K, held it at 3200 K for 4.5 ps, cooled it to 1400 K in 9 ps and then to 100 K, and relaxed it. r²SCAN at 500 eV (PAW, Γ point, dipole correction) then relaxed it for up to 12 steps, towards 0.12 eV/Å. Atoms tagged 0 stayed where the potentials put them, and those tagged 2 moved as one body. The undoped stacks' and crystalline oxides' values were calculated beforehand in the DFT code, with the same PAW files. A threshold shift is the vacuum step of a blank, which is the same stack with a layer of HfO₂, less this stack's.", "check_against_measurements": "This method missed its check: for six elements, differences between mean shifts were 0.32 V off, where 0.25 was allowed and predicting no change gives 0.44. That supports a large change's direction, and not its size. The other quantities are unchecked. No measured shift was compared for In. Measured with Ti alone, in other stacks: about +0.25 V for 1 nm of its oxide (Maeng et al., Applied Physics Letters 96, 082905, 2010).", "limits": "There is no silicon channel, gate metal or fixed charge, and the layer was put at the interface by hand. The potentials have no explicit long-range electrostatics. PET-MAD's energies favour large dipoles more than r²SCAN's do, so it probably exaggerates differences between layers. The slab's free faces can set its gap. The melt's height is fixed by an assumed volume for each oxide, which the added thickness mostly repeats.", "note": "This is one small glass. Its step scatters from glass to glass by 0.6 to 1.2 V, depending on the layer, so only the mean of many is a prediction. A state's shares are as the DFT code divides it among the atoms, and another division would give other shares.", "zero_of_the_shifts": "The blank only adds HfO₂ to HfO₂, which should shift nothing, yet its vacuum step lies 0.26 ± 0.05 V from that of the stack with no layer, for an unknown cause. So the zero of these shifts is unsure by about that much, and those from the blank were mostly more negative than the measured ones. This layer's mean shift is negative from the blank and positive from the stack with no layer, so the calculation doesn't show which way it moves a threshold.", "threshold_shift_of_all_cells_V": {"mean": -0.048, "standard_error": 0.059, "cells": 126, "mean_from_the_stack_with_no_layer": 0.223}, "r2SCAN": {"vacuum_step_hafnia_less_silica_eV": -1.483, "slab_gap_eV": 3.043, "highest_filled_state_shares": {"Si": 0.01, "O": 0.95, "Hf": 0.02, "Ti": 0.01, "In": 0.01}, "lowest_empty_state_shares": {"Si": 0.01, "O": 0.34, "Hf": 0.04, "Ti": 0.44, "In": 0.16}, "threshold_shift_V": -0.659, "largest_force_left_eV_per_angstrom": 0.127, "dopants": {"In": {"effective_coordination_number": 4.64, "oxygen_bond_angstrom": 2.144, "share_of_its_oxygens_on_Si": 0.53, "share_of_its_oxygens_on_Hf": 0.6}, "Ti": {"effective_coordination_number": 4.58, "oxygen_bond_angstrom": 1.895, "share_of_its_oxygens_on_Si": 0.2, "share_of_its_oxygens_on_Hf": 0.85}}, "Si_O_Si_bridges": 43, "oxygens_on_one_Si": 11, "O_O_bonds": 0}, "structure_from_the_learned_potentials": {"cell_angstrom": [10.5, 10.5, 29.0], "elements": "Si Si O O O Si O Si Si O O Si O O Si O O O O O O Si O O Si Si Si Si O O O Si O O O O Si O Si O O O O O Si O O O Si O O Si O Si O O Si O O O Si O Si O O O O O Si O Si O Hf O Hf O O O O O O O O O Hf Hf Hf Hf O O O O O O O Hf Hf Hf O O O O O Hf Hf O O O O Hf O Hf O O O Hf O Hf Hf O Hf O O Hf O O O O Hf Hf Hf O Hf O O O O O Hf O Hf O O O Ti O Ti O In O Ti In In O In O O O O Ti O O O O O O", "tags": "1101001110111000010010110100001001100010000000110111110001011111001110111111111111212121212221121122212222212222121221221212122121211121211112221111111111111111111111", "positions_angstrom": [[6.433, 4.504, 12.734], [5.747, 7.548, 9.59], [6.332, 1.3, 5.271], [1.315, 3.576, 11.514], [5.314, 8.679, 8.478], [4.929, 1.329, 6.124], [2.646, 10.309, 12.188], [7.88, 3.364, 10.532], [1.69, 9.439, 13.176], [9.841, 3.925, 6.998], [6.6, 4.143, 11.164], [8.847, 1.266, 11.569], [0.228, 5.928, 11.92], [1.359, 10.039, 5.517], [8.41, 9.022, 7.465], [3.289, 8.158, 5.698], [5.456, 6.79, 6.494], [9.093, 3.313, 11.621], [3.045, 9.826, 7.71], [9.927, 9.384, 7.036], [4.525, 6.623, 10.091], [8.284, 3.799, 7.46], [2.391, 1.61, 10.285], [8.414, 10.116, 11.59], [10.483, 0.13, 6.163], [10.095, 7.367, 12.247], [7.74, 1.018, 6.045], [6.879, 6.454, 7.189], [4.402, 2.863, 6.205], [0.426, 1.409, 7.033], [10.418, 1.24, 11.06], [3.821, 6.833, 6.477], [3.861, 0.31, 5.434], [8.845, 10.117, 15.827], [7.848, 4.903, 13.469], [8.003, 7.577, 6.86], [0.567, 2.962, 7.424], [3.082, 6.84, 7.955], [0.969, 2.362, 10.492], [7.867, 2.301, 7.032], [8.279, 9.181, 9.057], [9.19, 0.723, 5.292], [6.716, 6.516, 8.808], [3.444, 5.372, 5.85], [4.472, 10.071, 8.484], [1.948, 3.514, 6.85], [5.438, 0.796, 14.389], [4.268, 10.387, 10.044], [2.856, 9.693, 6.08], [4.515, 1.582, 11.989], [8.567, 1.489, 13.214], [3.451, 5.821, 9.16], [6.541, 8.284, 10.817], [4.767, 2.028, 13.526], [8.104, 3.951, 9.051], [0.556, 2.949, 9.042], [3.469, 4.04, 6.8], [0.67, 8.542, 12.273], [7.447, 10.14, 6.827], [9.189, 7.331, 13.646], [2.252, 3.304, 14.98], [0.892, 10.337, 14.207], [1.623, 5.148, 11.605], [2.62, 5.58, 12.82], [3.98, 4.497, 8.305], [5.157, 0.792, 7.658], [2.211, 5.546, 10.141], [7.693, 1.734, 10.47], [3.43, 0.732, 11.135], [7.414, 4.981, 6.764], [8.073, 8.882, 10.619], [8.968, 7.621, 11.116], [7.602, 6.658, 19.543], [8.098, 5.09, 18.515], [7.589, 1.331, 19.592], [0.394, 4.912, 18.296], [0.498, 10.271, 17.568], [3.018, 9.877, 16.033], [7.12, 7.889, 17.973], [9.626, 7.557, 17.009], [5.751, 4.62, 16.677], [2.279, 2.65, 19.989], [2.352, 9.521, 23.721], [5.65, 5.57, 19.051], [2.35, 2.836, 22.195], [9.273, 3.712, 17.513], [5.85, 8.085, 22.201], [7.114, 7.064, 13.682], [4.1, 6.682, 21.715], [5.894, 2.672, 20.054], [9.352, 9.517, 23.725], [7.6, 9.204, 21.908], [2.35, 1.46, 23.668], [9.252, 10.46, 19.474], [0.859, 3.136, 14.196], [4.102, 0.171, 23.292], [4.119, 1.355, 19.59], [0.427, 1.09, 19.572], [2.351, 6.711, 23.67], [0.601, 9.204, 21.905], [0.604, 6.683, 21.714], [4.423, 10.427, 18.153], [0.6, 3.954, 21.902], [5.851, 2.837, 22.195], [7.602, 0.17, 23.294], [2.348, 4.269, 23.722], [7.599, 6.684, 21.714], [4.186, 2.955, 18.224], [4.1, 1.433, 21.711], [7.601, 5.42, 23.294], [0.603, 1.432, 21.709], [9.351, 2.836, 22.195], [9.432, 7.52, 19.833], [5.852, 4.265, 23.724], [5.866, 7.918, 20.141], [4.1, 5.42, 23.296], [7.602, 1.432, 21.71], [2.084, 3.626, 18.231], [0.602, 5.42, 23.293], [9.351, 6.707, 23.668], [9.022, 9.375, 17.634], [4.101, 3.955, 21.907], [4.434, 7.905, 17.992], [9.351, 8.086, 22.199], [2.392, 7.881, 20.116], [4.104, 9.207, 21.904], [9.351, 1.456, 23.664], [9.514, 4.928, 15.843], [2.352, 8.087, 22.198], [2.521, 9.381, 17.803], [0.602, 0.171, 23.291], [5.865, 0.121, 20.118], [4.046, 6.755, 19.642], [9.262, 2.401, 15.853], [5.85, 9.514, 23.729], [7.218, 10.391, 18.026], [9.352, 4.267, 23.722], [2.304, 0.214, 19.435], [5.777, 6.587, 16.767], [7.436, 2.666, 17.99], [0.825, 6.673, 19.245], [5.852, 1.455, 23.662], [7.602, 3.955, 21.905], [5.848, 6.706, 23.67], [9.738, 6.666, 15.5], [2.036, 2.534, 16.411], [2.706, 6.415, 14.451], [2.815, 8.352, 13.737], [0.361, 1.028, 15.772], [2.772, 4.793, 15.418], [5.917, 3.797, 18.275], [7.504, 0.194, 14.412], [9.331, 3.457, 13.931], [5.81, 3.256, 13.537], [4.427, 9.286, 14.716], [4.483, 7.114, 15.34], [9.27, 2.478, 20.106], [7.379, 6.753, 15.562], [2.691, 5.396, 19.149], [5.829, 9.38, 18.742], [0.322, 2.433, 18.123], [6.409, 8.914, 13.997], [0.997, 6.753, 14.917], [3.38, 2.48, 14.165], [1.551, 7.649, 17.771], [5.69, 5.934, 12.896]]}, "structure_after_r2SCAN": {"cell_angstrom": [10.5, 10.5, 29.0], "elements": "Si Si O O O Si O Si Si O O Si O O Si O O O O O O Si O O Si Si Si Si O O O Si O O O O Si O Si O O O O O Si O O O Si O O Si O Si O O Si O O O Si O Si O O O O O Si O Si O Hf O Hf O O O O O O O O O Hf Hf Hf Hf O O O O O O O Hf Hf Hf O O O O O Hf Hf O O O O Hf O Hf O O O Hf O Hf Hf O Hf O O Hf O O O O Hf Hf Hf O Hf O O O O O Hf O Hf O O O Ti O Ti O In O Ti In In O In O O O O Ti O O O O O O", "tags": "1101001110111000010010110100001001100010000000110111110001011111001110111111111111212121212221121122212222212222121221221212122121211121211112221111111111111111111111", "positions_angstrom": [[6.397, 4.492, 12.62], [5.727, 7.537, 9.576], [6.332, 1.3, 5.271], [1.323, 3.502, 11.466], [5.314, 8.679, 8.478], [4.929, 1.329, 6.124], [2.75, 10.212, 12.226], [7.811, 3.276, 10.473], [1.568, 9.365, 13.005], [9.841, 3.925, 6.998], [6.512, 4.04, 11.071], [8.806, 1.222, 11.526], [0.197, 5.861, 11.842], [1.359, 10.039, 5.517], [8.41, 9.022, 7.465], [3.289, 8.158, 5.698], [5.456, 6.79, 6.494], [9.026, 3.216, 11.56], [3.045, 9.826, 7.71], [9.927, 9.384, 7.036], [4.512, 6.62, 10.086], [8.284, 3.799, 7.46], [2.336, 1.483, 10.275], [8.4, 10.048, 11.582], [10.483, 0.13, 6.163], [10.068, 7.31, 12.111], [7.74, 1.018, 6.045], [6.879, 6.454, 7.189], [4.402, 2.863, 6.205], [0.426, 1.409, 7.033], [10.376, 1.182, 11.014], [3.821, 6.833, 6.477], [3.861, 0.31, 5.434], [8.768, 9.897, 15.606], [7.841, 4.972, 13.221], [8.003, 7.577, 6.86], [0.567, 2.962, 7.424], [3.082, 6.84, 7.955], [0.943, 2.293, 10.465], [7.867, 2.301, 7.032], [8.279, 9.181, 9.057], [9.19, 0.723, 5.292], [6.716, 6.516, 8.808], [3.444, 5.372, 5.85], [4.472, 10.071, 8.484], [1.948, 3.514, 6.85], [5.319, 0.818, 14.333], [4.285, 10.353, 10.048], [2.856, 9.693, 6.08], [4.498, 1.606, 11.922], [8.454, 1.447, 13.146], [3.44, 5.813, 9.16], [6.523, 8.242, 10.838], [4.74, 2.081, 13.456], [8.104, 3.951, 9.051], [0.556, 2.949, 9.042], [3.469, 4.04, 6.8], [0.632, 8.501, 11.984], [7.447, 10.14, 6.827], [9.145, 7.381, 13.48], [2.13, 3.284, 14.809], [0.663, 10.313, 13.89], [1.599, 5.071, 11.597], [2.545, 5.463, 12.872], [3.98, 4.497, 8.305], [5.157, 0.792, 7.658], [2.225, 5.518, 10.162], [7.662, 1.645, 10.389], [3.433, 0.692, 11.126], [7.414, 4.981, 6.764], [8.058, 8.844, 10.591], [8.894, 7.515, 11.007], [7.457, 6.681, 19.19], [7.91, 5.029, 18.299], [7.431, 1.356, 19.206], [0.251, 4.901, 17.925], [0.391, 10.155, 17.376], [2.812, 9.957, 15.699], [7.033, 7.913, 17.613], [9.636, 7.393, 16.944], [5.752, 4.637, 16.23], [2.207, 2.708, 19.589], [2.201, 9.577, 23.308], [5.468, 5.684, 18.507], [2.198, 2.892, 21.782], [9.143, 3.607, 17.362], [5.698, 8.141, 21.788], [7.063, 7.139, 13.299], [3.949, 6.738, 21.302], [5.752, 2.735, 19.658], [9.2, 9.573, 23.312], [7.448, 9.26, 21.495], [2.198, 1.516, 23.254], [9.106, 10.528, 19.166], [0.757, 3.288, 14.003], [3.951, 0.227, 22.879], [3.986, 1.446, 19.184], [0.357, 1.073, 19.212], [2.199, 6.767, 23.257], [0.449, 9.26, 21.492], [0.452, 6.739, 21.301], [4.328, 10.536, 17.74], [0.449, 4.01, 21.489], [5.699, 2.893, 21.782], [7.45, 0.226, 22.88], [2.196, 4.325, 23.309], [7.447, 6.74, 21.301], [4.08, 3.036, 17.8], [3.948, 1.489, 21.298], [7.449, 5.476, 22.881], [0.451, 1.488, 21.296], [9.199, 2.892, 21.782], [9.244, 7.66, 19.446], [5.7, 4.321, 23.311], [5.722, 7.942, 19.747], [3.948, 5.476, 22.883], [7.45, 1.488, 21.298], [1.993, 3.691, 17.778], [0.45, 5.476, 22.88], [9.199, 6.763, 23.255], [8.885, 9.277, 17.466], [3.949, 4.011, 21.494], [4.33, 8.036, 17.642], [9.199, 8.142, 21.786], [2.209, 7.971, 19.644], [3.952, 9.263, 21.491], [9.199, 1.512, 23.251], [9.21, 4.861, 15.662], [2.2, 8.143, 21.785], [2.47, 9.385, 17.488], [0.45, 0.227, 22.878], [5.71, 0.16, 19.753], [3.856, 6.817, 19.23], [9.222, 2.295, 15.697], [5.698, 9.57, 23.316], [7.109, 10.4, 17.674], [9.2, 4.323, 23.309], [2.233, 0.241, 19.108], [5.693, 6.593, 16.431], [7.247, 2.638, 17.583], [0.663, 6.745, 18.623], [5.7, 1.511, 23.249], [7.45, 4.011, 21.492], [5.696, 6.762, 23.257], [9.475, 6.587, 15.334], [1.952, 2.3, 16.096], [2.488, 6.364, 14.467], [2.552, 8.217, 13.67], [0.303, 0.901, 15.567], [2.518, 4.7, 15.585], [5.806, 3.842, 17.841], [7.37, 0.155, 14.327], [9.213, 3.431, 13.827], [5.863, 3.242, 13.486], [4.243, 9.272, 14.446], [4.27, 7.067, 15.146], [9.09, 2.59, 19.614], [7.304, 6.835, 15.221], [2.528, 5.45, 18.757], [5.685, 9.433, 18.374], [0.296, 2.421, 17.802], [6.222, 8.908, 13.782], [0.731, 6.569, 14.742], [3.353, 2.69, 13.949], [1.673, 7.572, 17.213], [5.622, 5.909, 12.747]]}, "run_times": ["melt and quench of 2 cells with the learned potential PET-MAD, 64 runs (166 atoms): 2,006 to 6,057 s each on 4 vCPUs (AMD EPYC, Intel Xeon).", "r²SCAN relaxation, 127 runs (166 atoms): 87 to 971 s each on 16 vCPUs (AMD EPYC, Intel Xeon).", "HSE06 single point, 4 runs (166 atoms): 554 to 1,938 s each on 16 vCPUs (AMD EPYC, Intel Xeon)."]}